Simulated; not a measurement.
{"formula": "Ni6SnGe", "space_group": "P4/mmm", "property": "electric field gradients and quadrupole couplings", "method": {"name": "r²SCAN", "program": "our DFT code", "known_error": "In our tests on 74 crystals, none a known magnet or with a U, 83 quadrupole couplings lay typically 10% from the measured ones, but small ones can be far off, and in four salts with nearly degenerate d orbitals Fe's Mössbauer splittings were mostly 1.6 to 3 times too large."}, "notes": ["The gradients are for atoms at rest. Vzz is the tensor's principal value of largest size. A coupling is the size of eQVzz/h, for the isotope's tabulated quadrupole moment Q (Stone, IAEA, INDC(NDS)-0833, 2021). A site's number counts its element's sites in the structure's order.", "Spin–orbit coupling is left out, which can move the gradients at and beside Sn. In our tests it moved some heavy elements' by next to nothing, and Bi's in Bi₂Se₃ by over half.", "The gradients are those of the magnetic state, whose order, uneven filling of the orbitals or slight distortion can give a site a gradient or an asymmetry that the structure's symmetry forbids. Where it makes a site's atoms differ, the largest is given. An NQR line leaves out the hyperfine field of that order, which would split it."], "caution": "Some of these results are doubtful; see the notes after them.", "values": {"sites": {"Ni1": {"Vzz_1e21_V_per_m2": -3.97, "asymmetry": 0.0, "isotope": "61Ni", "quadrupole_coupling_size_MHz": 15.5, "highest_NQR_line_MHz": 7.77}, "Ni2": {"Vzz_1e21_V_per_m2": -4.97, "asymmetry": 0.0, "isotope": "61Ni", "quadrupole_coupling_size_MHz": 19.5, "highest_NQR_line_MHz": 9.74}, "Ni3": {"Vzz_1e21_V_per_m2": -4.42, "asymmetry": 0.01, "isotope": "61Ni", "quadrupole_coupling_size_MHz": 17.3, "highest_NQR_line_MHz": 8.65}, "Sn": {"Vzz_1e21_V_per_m2": 1.91, "asymmetry": 0.0}, "Ge": {"Vzz_1e21_V_per_m2": -1.08, "asymmetry": 0.0, "Vzz_axis": "along c", "isotope": "73Ge", "quadrupole_coupling_size_MHz": 5.09, "highest_NQR_line_MHz": 0.849}}}, "structure": {"cell": {"a": 3.621, "c": 7.19}, "sites": [["Ni", "1a", 0, 0, 0], ["Ni", "1b", 0, 0, 0.5], ["Ni", "4i", 0, 0.5, 0.2636], ["Sn", "1c", 0.5, 0.5, 0], ["Ge", "1d", 0.5, 0.5, 0.5]], "relaxed_in": "r²SCAN", "starting_structure": "a calculated one from the Alexandria database"}, "ground_state": {"method": "r²SCAN", "program": "our DFT code", "energy_above_hull_meV_per_atom": 9, "magnetic_order": "ferromagnetic", "kind_of_order_is_decided_in_this_method": false}, "notes_on_the_results": {"notes": ["By Löwdin's projections, Ge's p orbital along the axis of Vzz holds 1.05 electrons, and the two across it 1.04 each on average. These counts move charge from anions to cations, so they compare only between sites with like neighbours, and to about 0.03 electron. In our tests an imbalance of under 0.2 electron followed the gradient poorly.", "The gradient at Ni1, Ni2 and Ni3 is less sure than the known error says. In our repeats of gradients over 0.3 × 10²¹ V/m² that passed our other checks, our DFT code's and VASP's sizes differed by over a quarter at 17 of 48 sites of Ni and 12 of 44 of Ir, against 4% of all others.", "At Ni1, Ni2, Ni3 and Sn, a coarser mesh of k-points may change the gradient by up to a quarter, or by 0.04 × 10²¹ V/m² where it is small.", "The remaining notes are on the crystal's structure and ground state.", "The magnetic order is undecided, since the lowest states are too close to rank with confidence. DFT often gives a metal weak moments that the real one lacks, so this one's may not be real."]}, "run_times": {"this_property": ["Our DFT code, r²SCAN single point with electric field gradients, 2 runs (8 atoms, spin-polarised): 49 s (1,960 k-points) and 94 s (4,096 k-points) on 16 vCPUs (AMD EPYC).", "Our DFT code, r²SCAN single point (8 atoms, 968 k-points, spin-polarised): 2.3 min on 4 vCPUs (AMD EPYC).", "Together these used 47 vCPU-minutes."]}}